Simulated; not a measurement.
{"formula": "Ag2HgGeS4", "space_group": "I-42m", "property": "point defect", "of": {"defect": "Ge on Hg's site"}, "method": {"name": "HSE06 supercell at one k-point, with the atoms held where r²SCAN left them after a search in PBEsol, and corrected for its size", "program": "VASP 6.6.1, with our DFT code for the band gap and the permittivities, and pydefect 0.10.1 for the correction"}, "notes": ["Only the nearest neighbours are listed, so longer bonds may be left out.", "The remaining notes are on the crystal's structure and ground state.", "r²SCAN puts Cu's and Ag's filled d levels too high, so such a compound's gap is typically 0.6 to 1.1 eV too narrow, and can close."], "caution": "Some of these results are doubtful; see the notes after them.", "values": {"host_band_gap_eV": 1.23, "stable_charges": [2, 0], "further_charges_may_be_stable": true, "transition_levels": [{"charges": "+2/0", "above_valence_band_eV": 0.59, "below_conduction_band_eV": 0.64}]}, "structure": {"cell": {"a": 5.627, "c": 11.701}, "sites": [["Ag", "4d", 0, 0.5, 0.25], ["Hg", "2a", 0, 0, 0], ["Ge", "2b", 0, 0, 0.5], ["S", "8i", 0.2232, 0.2232, 0.3837]], "relaxed_in": "r²SCAN", "starting_structure": "a calculated one from the Alexandria database"}, "ground_state": {"method": "r²SCAN", "program": "our DFT code", "energy_above_hull_meV_per_atom": 11, "magnetic_order": "none"}, "notes_on_the_results": {"notes": ["Charges from +2 to 0 were calculated, in a supercell of 48 atoms whose images lie 10.6 Å apart. There, at one mean-value k-point, away from Γ, VASP relaxed eleven defect structures with PBEsol, and then, with r²SCAN, the best at each charge that the defect held. A relaxation stops, often at its first step in the second functional, once it is predicted to gain under 4 meV more in the first or 8 meV in the second, and that gain is counted. One that runs out of steps may have up to 50 meV left. The size correction (after Kumagai and Oba) uses a static permittivity of 10.2 to 15.4 by axis, from our DFT code's perturbation theory with r²SCAN. That functional gives this crystal a direct gap of only 0.55 eV, so the permittivity is a rough one, from a coarse k-mesh that avoids the points of high symmetry.", "VASP then ran HSE06 on three of the defect's structures and on the perfect cell, with the atoms held. Those are the states that were stable in r²SCAN or might become so, and the hybrid hasn't tested any other charge. The valence-band top is the perfect cell's highest level, moved by r²SCAN's step from its k-point to the true top, and the gap of 1.2 eV is HSE06's by our DFT code. These values leave out spin–orbit coupling, which narrows the ground state's gap by 0.03 eV.", "As the Fermi level rises through the gap, the defect's charge goes from +2 to 0. (+2/0) lies 0.59 eV above the valence-band top and 0.64 eV below the conduction-band bottom. It takes more than one electron at once (negative U), and there the charge +1 lies 0.11 eV higher. No negative state was found to be stable in the gap.", "Counting from the valence-band top, the study from r²SCAN's energies, in the same gap, has (+2/0) at 0.58 eV.", "At a charge of +2, it has 4 S at 2.31 Å, where Hg had 4 S at 2.59 Å. At a charge of 0, it has 4 S at 2.57 Å, where Hg had 4 S at 2.59 Å, and lies 0.5 Å off the site.", "No run was made at a negative charge, since the search stops where PBEsol shows no level of the defect's own for more electrons, so such a state isn't ruled out. Not every starting structure settled in the search for a distortion that traps an electron at a charge of +2, so a lower state at a charge of +1 may have been missed.", "The remaining notes are on the crystal's structure and ground state.", "The crystal lies 11 meV per atom above another structure of this formula, one from the Materials Project in space group Pc."], "on_the_method": {"known_error": "This sort of defect wasn't checked systematically, but donors' levels deeper than 0.1 eV were 0.3 eV from measured ones on average, and anion vacancies' 0.5 eV."}}, "run_times": {"this_property": ["Our DFT code, HSE06 single point with band energies (8 atoms, 75 k-points, bands at 3 k-points): 53 s on 16 vCPUs (AMD EPYC).", "Our DFT code, r²SCAN single point with band energies (8 atoms, 5×5×5 k-mesh, bands at 4 k-points): 11 s on 4 vCPUs (AMD EPYC).", "Our DFT code, r²SCAN DFPT permittivity and Born charges with their ground state (8 atoms, 75 k-points): 4.5 min on 4 vCPUs (AMD EPYC).", "Our DFT code, r²SCAN DFPT Γ-point phonons with their ground state (8 atoms, 75 k-points): 8.2 min on 16 vCPUs (AMD EPYC).", "pydefect, finite-size charge corrections, 10 runs: 2 s each on 4 vCPUs (AMD EPYC), summing to 20 s.", "Its runs, timed or not, include those on the perfect crystal, and the semilocal search for the defect's structures."]}}